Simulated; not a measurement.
{"formula": "SrP3", "space_group": "C2/m", "property": "Seebeck coefficient against doping and temperature", "of": {"carriers": "holes"}, "method": {"name": "Boltzmann equation at a constant relaxation time, on r²SCAN's bands with spin–orbit coupling", "program": "The DFT code and BoltzTraP2 26.3.1", "known_error": "In our tests on 18 doped crystals with gaps under 1 eV in r²SCAN, it missed 76 measured coefficients by 24 μV/K in the median, and nine in ten by under 100. Our checks add no k-points between the lines that a note describes, so a value can occasionally be off by several times what they show, above all where many bands cross near an edge, as in a supercell."}, "notes": ["The undoped values hang on the gap, and the coefficient above all on the assumption that electrons and holes have the same relaxation time. At 300 K they hold only for a perfect crystal, since a real one's defects can outnumber so few carriers.", "Each mass is that of one parabolic band with as many holes and the same conductivity or Seebeck coefficient. Those are of the holes alone, and count the undoped crystal's own among them.", "While one sign of carrier conducts, the coefficient depends on how the relaxation time changes with energy, and not on its length. The second set of values has scattering in proportion to the density of states, which in doped crystals missed measurements by more, nearly always falling short, and sometimes had the wrong sign.", "The highest power factor is sought among the dopings of 10¹⁷ to 10²¹ per cm³ that give the coefficient the carriers' own sign, and leave the Fermi level within 0.5 eV of the gap.", "Doping only moves the Fermi level in the static crystal's bands, which is crude at 10²¹ per cm³. Phonon drag and polarons are left out, and whether the crystal can be so doped or so heated isn't calculated."], "caution": "Some of these results are doubtful; see the notes after them.", "values": {"net_doping_per_cm3": [1e+18, 1e+19, 1e+20, 1e+21], "seebeck_coefficient_microvolt_per_K": {"300 K": [569, 372, 180, 31], "600 K": [477, 438, 243, 57], "900 K": [-44, 291, 271, 75]}, "seebeck_coefficient_with_scattering_by_density_of_states_microvolt_per_K": {"300 K": [532, 335, 150, 38], "600 K": [177, 408, 222, 63], "900 K": [-218, 106, 256, 79]}, "seebeck_coefficient_by_axis_microvolt_per_K": {"best conducting": {"300 K": [572, 374, 183, 35], "600 K": [524, 443, 248, 61], "900 K": [67, 346, 276, 78]}, "second": {"300 K": [552, 354, 159, -19], "600 K": [346, 400, 204, -3], "900 K": [-280, 137, 224, 22]}, "third": {"300 K": [589, 390, 192, -3], "600 K": [-128, 416, 234, 33], "900 K": [-398, -278, 238, 87]}}, "conductivity_over_relaxation_time_1e18_per_ohm_m_s": {"300 K": [0.045, 0.45, 4.4, 32], "600 K": [0.049, 0.4, 3.9, 30], "900 K": [0.35, 0.48, 3.5, 27]}, "conductivity_over_relaxation_time_by_axis_1e18_per_ohm_m_s": {"best conducting": {"300 K": [0.11, 1.1, 11, 89], "600 K": [0.12, 1.0, 10, 83], "900 K": [0.77, 1.2, 9.3, 76]}, "second": {"300 K": [0.019, 0.19, 1.8, 6.0], "600 K": [0.018, 0.14, 1.3, 5.2], "900 K": [0.17, 0.16, 0.96, 4.5]}, "third": {"300 K": [0.0026, 0.026, 0.27, 1.6], "600 K": [0.0054, 0.024, 0.23, 1.4], "900 K": [0.13, 0.073, 0.2, 1.4]}}, "undoped_seebeck_coefficient_microvolt_per_K": {"300 K": -161, "600 K": -110, "900 K": -98}, "undoped_seebeck_coefficient_with_scattering_by_density_of_states_microvolt_per_K": {"300 K": -819, "600 K": -392, "900 K": -246}, "undoped_seebeck_coefficient_by_axis_microvolt_per_K": {"best conducting": {"300 K": -16, "600 K": 15, "900 K": 12}, "second": {"300 K": -430, "600 K": -296, "900 K": -332}, "third": {"300 K": -901, "600 K": -606, "900 K": -387}}, "undoped_conductivity_over_relaxation_time_1e18_per_ohm_m_s": {"300 K": 4e-05, "600 K": 0.031, "900 K": 0.36}, "undoped_conductivity_over_relaxation_time_by_axis_1e18_per_ohm_m_s": {"best conducting": {"300 K": 8.7e-05, "600 K": 0.067, "900 K": 0.76}, "second": {"300 K": 2.4e-05, "600 K": 0.016, "900 K": 0.18}, "third": {"300 K": 8.5e-06, "600 K": 0.011, "900 K": 0.14}}, "undoped_carriers_of_each_sign_per_cm3": {"300 K": 350000000000000.0, "600 K": 3.1e+17, "900 K": 3.9e+18}, "fermi_level_below_the_valence_band_top_eV": {"300 K": [-0.11, -0.05, 0.02, 0.19], "600 K": [-0.27, -0.15, -0.02, 0.19], "900 K": [-0.33, -0.26, -0.08, 0.18]}, "conductivity_mass_in_electron_masses": {"300 K": [0.62, 0.62, 0.64, 0.87], "600 K": [0.71, 0.71, 0.72, 0.94], "900 K": [0.8, 0.8, 0.81, 1.0]}, "seebeck_mass_in_electron_masses": {"300 K": [1.8, 1.8, 1.7, 1.0], "600 K": [1.5, 1.5, 1.5, 0.96], "900 K": [1.3, 1.3, 1.3, 0.86]}, "highest_power_factor_over_relaxation_time_1e10_W_per_m_K2_s": {"300 K": 14, "600 K": 26, "900 K": 32}, "doping_at_that_power_factor_per_cm3": {"300 K": 1e+20, "600 K": 2e+20, "900 K": 3e+20}, "seebeck_coefficient_at_that_power_factor_microvolt_per_K": {"300 K": 159, "600 K": 176, "900 K": 184}, "gap_of_these_bands_eV": 0.58}, "structure": {"cell": {"a": 11.533, "b": 7.442, "c": 8.612, "beta": 103.82}, "sites": [["Sr", "4i", 0.0423, 0, 0.2401], ["Sr", "4i", 0.2933, 0, 0.7234], ["P", "4i", 0.3275, 0, 0.3396], ["P", "4i", 0.4154, 0, 0.1338], ["P", "8j", 0.0976, 0.263, 0.5235], ["P", "8j", 0.1513, 0.2476, 0.987]], "relaxed_in": "r²SCAN", "starting_structure": "a calculated one from the Materials Project"}, "ground_state": {"method": "r²SCAN", "program": "dft", "energy_above_hull_meV_per_atom": 0, "magnetic_order": "none"}, "notes_on_the_results": {"notes": ["The undoped crystal's own electrons and holes change the coefficient by 10 μV/K or more up to 10¹⁸ per cm³ at 600 K and up to 10¹⁹ at 900 K, and the second set's often at heavier doping and lower temperature too. Those values, of which some even have their sign reversed, hang on the gap, and on giving electrons and holes the same relaxation time. r²SCAN usually makes a gap too narrow. HSE06 gives these bands a gap of 0.96 eV.", "The bands have a gap of 0.58 eV, against a gap of 0.58 eV without spin–orbit coupling.", "Within 0.3 eV of their top, the valence bands have maxima at Γ (one valley).", "The sums count the calculated bands' states within 1.2 eV of the band edges, with BoltzTraP2's limit on the Fermi function's argument (fd._FD_XMAX) set to 60. For the second set, our script finds the mean squared velocity at each energy in bins of 0.005 meV, on up to eight randomly shifted k-meshes.", "BoltzTraP2 interpolated the bands from 876 k-points that symmetry leaves distinct, and misses further points near the edges by about 1 meV. The crystal's lattice planes lie up to 8.4 Å apart, so each k-point near a band edge was put on a line of 16 across the zone, at right angles to those planes. As a check, the sums were repeated with lines of half as many, and with a Fourier series that is smoother from one line to the next, each time with other random shifts. That changes the given tables of Seebeck coefficients and conductivities by 1% or less, with a coefficient's size taken as at least 86 μV/K and at most 500.", "The values without an axis are for grains of all orientations side by side. In so low a symmetry the axes are the conductivity's principal ones, which are found anew at each doping and temperature. It can conduct under 5% as well along the third as it does at best, so the coefficient there is of little use, and a few carriers of the other sign can set it.", "The remaining notes are on the crystal's structure and ground state.", "At its size, the gap in r²SCAN is typically 20 to 40% too narrow, by our tests, and can be under half the real one."]}, "run_times": {"this_property": ["r²SCAN+SOC single point with band energies, 3 runs (16 atoms, 60 k-points): from 26 s (bands at 42 k-points) to 1.7 min (bands at 254 k-points) on 16 vCPUs (AMD EPYC), summing to 3.2 min.", "r²SCAN+SOC single point with band energies, 2 runs (16 atoms, 60 k-points): 3.9 min (bands at 228 k-points) and 4.6 min (bands at 229 k-points) on 16 vCPUs (Intel Xeon).", "BoltzTraP2, band interpolation and Boltzmann transport, 3 runs (16 atoms, 11 bands): from 13 s to 15 s (both of those: 876 irreducible k-points) on 4 vCPUs (AMD EPYC), summing to 42 s.", "BoltzTraP2, band interpolation and search for valleys (16 atoms, 11 bands, 425 irreducible k-points): 3 s on 4 vCPUs (AMD EPYC).", "Together these used 3.2 vCPU-hours."]}}